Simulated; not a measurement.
{"formula": "CaCuAs", "space_group": "P6_3/mmc", "property": "refractive index and optical absorption", "method": {"name": "r²SCAN by independent particles, moved to HSE06's gap, without excitons, local fields, phonons or spin–orbit coupling", "program": "dft", "known_error": "In our tests on 54 crystals with direct gaps over 1.2 eV, it missed the refractive index measured below the gap by 3% on average, while Abbe numbers were about a quarter too high, and absorption near the edge was often only half the measured."}, "notes": ["The onsets share the error of HSE06's gap. In our tests on 80 compounds of Cu or Ag, HSE06 missed the measured gap by 0.35 eV on average, and was usually too narrow."], "caution": "Some of these results are doubtful; see the notes after them.", "structure": {"cell": {"a": 4.158, "c": 7.945}, "sites": [["Ca", "2a", 0, 0, 0], ["Cu", "2c", "1/3", "2/3", 0.25], ["As", "2d", "1/3", "2/3", 0.75]], "relaxed_in": "r²SCAN", "starting_structure": "a calculated one from the Materials Project"}, "values": {"refractive_index_at_long_wavelengths": 3.44, "electronic_permittivity": 11.8, "refractive_index_at_589_nm": 4.65, "refractive_index_at_589_nm_by_polarisation": {"across c": 4.7, "along c": 4.59}, "birefringence_at_long_wavelengths": 0.372, "birefringence_at_589_nm": 0.11, "abbe_number": null, "onset_of_direct_absorption_at_1_per_μm_eV": 1.34, "onset_above_band_gap_eV": 0.82, "onset_of_direct_absorption_at_10_per_μm_eV": 2.2, "direct_absorption_at_589_nm_per_μm": 7.2, "efficiency_of_an_ideal_solar_cell_0.5_μm_thick_by_direct_absorption_percent": 7.9}, "ground_state": {"method": "r²SCAN", "program": "dft", "energy_above_hull_meV_per_atom": 0, "magnetic_order": "none"}, "notes_on_the_results": {"notes": ["Every transition is moved up by 0.31 eV, which makes the least direct gap 1.21 eV, as in HSE06. The band gap in HSE06 is 0.52 eV, and without phonons nothing is absorbed between the two.", "The transition across r²SCAN's least direct gap, at Γ, is allowed: its Kane energy 2|p|²/m is 5.9 eV, as a mean over polarisations (8.8 across c and 0.00 along c). That is summed over the 2 transitions within about 0.03 eV of the lowest.", "Some polarisation reaches 1 per μm at 1.27 eV, and at 2.18 eV all of them do, a spread of 0.92 eV. By axis, it is first reached at 1.27 eV across c and 2.18 eV along c.", "Up to 8 eV, the mean ε₂, smoothed, has peaks of 21 at 3.0 eV, 9.9 at 4.2 eV and 8.0 at 6.7 eV.", "Light of 589 nm lies above the direct gap, so the index there is the real part of a complex one, which we haven't tested and which can change fast with the wavelength. The mean index rises by 0.2605 from 656 to 486 nm, for an Abbe number of 14.1, which doesn't count, since the crystal absorbs at or near those wavelengths.", "Sunlight (AM1.5G) offers 66.3 mA/cm² above the band gap of 0.52 eV, of which a film 500 nm thick on a mirror, with no reflection at its front, absorbs 35.2. With only the radiative loss of a perfect absorber with that gap, a film's efficiency would be 7.9%. That counts only direct absorption. With so indirect a gap a real film also absorbs with a phonon's help, as silicon does, and could be far more efficient.", "Spin–orbit coupling, which is left out, narrows the band gap by 0.05 eV, and may move the onsets by as much.", "The remaining notes are on the crystal's structure and ground state.", "In r²SCAN, a gap as narrow as this crystal's is often half the real one, or less."]}, "run_times": {"this_property": ["HSE06 single point with band energies (6 atoms, 196 k-points, bands at 2 k-points): 47 s on 16 vCPUs (AMD EPYC).", "r²SCAN single point with independent-particle optics, 2 runs (6 atoms, 405 k-points): 5 s (1 k-point for the optics, 20 empty bands) and 3.5 min (34 empty bands) on 4 vCPUs.", "Together these used 27 vCPU-minutes."]}}